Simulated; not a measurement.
{"formula": "V2O3(OH)2", "space_group": "C2/m", "property": "effective masses", "method": {"name": "r²SCAN+U+rVV10 without spin–orbit coupling or phonons, as the bare bands' conductivity masses, averaged over each edge's carriers at 300 K", "program": "The DFT code and BoltzTraP2 26.3.1"}, "notes": ["The layers lie in the ab plane.", "A carrier's mass is the harmonic mean over directions.", "The distance to the next band is the least at one k-point, among the states within 0.1 eV of the edge.", "A density-of-states mass is that of one band with both spins which would hold as many carriers.", "The moments are held in their order, which a real crystal may have lost at 300 K. Another order, even of nearly the same energy, can halve or double a heavy mass.", "Values are capped at 50 mₑ. A heavier mass is only rough, and the interpolation's noise can make it far too light.", "These masses can depend strongly on the U, and with the same U two codes differed by a quarter in one of our tests. Real carriers in such a crystal may hop as small polarons, which are left out.", "Coordinates of k are in the reciprocal axes of the conventional cell.", "The remaining notes are on the crystal's structure and ground state.", "r²SCAN+U+rVV10 can choose the wrong magnetic order, or give one to a crystal that really has none.", "A U can give moments to a compound with one d electron that really has none, as it does the metal SrVO₃, and VO₂, whose ions really pair."], "caution": "Some of these results are doubtful; see the notes after them.", "structure": {"cell": {"a": 11.591, "b": 2.995, "c": 4.919, "beta": 92.39}, "sites": [["V", "4i", 0.1441, 0, 0.8905], ["O", "2a", 0, 0, 0], ["O", "4i", 0.3116, 0, 0.8629], ["O", "4i", 0.3698, 0, 0.3604], ["H", "4i", 0.3558, 0, 0.5601]], "relaxed_in": "r²SCAN+U+rVV10 (U = 1 eV on V)", "starting_structure": "a calculated one from the Materials Project"}, "values": {"electron_mass_mₑ": 4.0, "electron_masses_by_direction_mₑ": {"along b": 1.8, "at 2° from a": 5.9, "at 2° from the normal to the ab plane": 34}, "electron_mass_within_layers_mₑ": 2.8, "electron_density_of_states_mass_mₑ": 5.8, "effective_density_of_conduction_states_at_300_K_per_cm3": 3.5e+20, "conduction_bottom_at": "near k = (1, 0.44, 0)", "distance_to_the_next_conduction_band_of_its_spin_eV": 0.35, "distance_to_the_conduction_bottom_of_the_other_spin_eV": 0.84, "hole_mass_mₑ": 3.6, "hole_masses_by_direction_mₑ": {"along b": 1.6, "along c": 4.9, "normal to the bc plane": "over 50"}, "hole_mass_within_layers_mₑ": 3.2, "hole_density_of_states_mass_mₑ": 7.7, "effective_density_of_valence_states_at_300_K_per_cm3": 5.3e+20, "valence_top_at": "near k = (0.31, 0.24, 0.46)", "distance_to_the_next_valence_band_of_its_spin_eV": 0.05, "distance_to_the_valence_top_of_the_other_spin_eV": 1.32}, "ground_state": {"method": "r²SCAN+U+rVV10", "program": "dft", "energy_above_hull_meV_per_atom": 43, "magnetic_order": "ferromagnetic", "kind_of_order_is_decided_in_this_method": false}, "notes_on_the_results": {"notes": ["Holes, whose edge lies at a point near k = (0.31, 0.24, 0.46): 1.63 mₑ along b, 4.93 along c and 130 normal to the bc plane, with a harmonic mean of 3.64. Within the layers the mass runs from 1.63 mₑ along b to 120 along a, with a harmonic mean of 3.21, or 3.15 with the heavier counted as 50. Their density-of-states mass, that of one band with both spins which would hold as many carriers as all their valleys do, is 7.65 mₑ. At the edge's own wavevector, the next band of its spin lies 0.10 eV lower. Among the states within 0.1 eV of the edge, that vertical distance falls to about 0.05 eV. The other spin's edge lies about 1.32 eV lower.", "HSE06 puts the valence top near k = (0.67, 0.22, −0.4), so the holes' masses may differ from these.", "The gap of these bands, 0.81 eV, is well under HSE06's, 2.30, but HSE06 can overstate the gaps of such compounds, so either may be the nearer.", "The remaining notes are on the crystal's structure and ground state.", "The magnetic order is undecided, since the lowest states are too close to rank with confidence.", "The gap depends on the order: in r²SCAN+U+rVV10 and on the same k-points, another state, with opposed spins and no net moment, has a gap that is 0.11 eV wider."], "on_the_method": {"known_error": "We have no test on magnets or on bands as narrow as its electrons' and holes', whose masses depend strongly on the functional and the U, and whose real carriers often hop as small polarons."}}, "run_times": {"this_property": ["r²SCAN+U+rVV10 single point with band energies, 6 runs (9 atoms, 640 k-points, spin-polarised): from 11 s (bands at 2 k-points) to 21 s (bands at 272 k-points) on 16 vCPUs (AMD EPYC), summing to 89 s.", "BoltzTraP2, band interpolation and Boltzmann transport (9 atoms, 4 bands, 692 irreducible k-points): 14 s on 4 vCPUs (AMD EPYC).", "Together these used 25 vCPU-minutes."]}}